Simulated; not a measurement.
{"formula": "Cs2RbLaBr6", "space_group": "P2_1/c", "property": "orbital make-up of the electronic states", "method": {"name": "r²SCAN+rVV10, with Löwdin's projections of the states", "program": "our DFT code", "known_error": "In our tests on 61 crystals, our DFT code and VASP agreed within 0.05 eV on a centre and 1 point on a share nine times in ten, but another choice of orbitals often changes a share by 10 to 60% of itself, and typically moves a centre by 0.1 eV, or by 0.3 for an early metal's d and 0.7 for a metal's p."}, "notes": ["Our DFT code projects the states on free atoms' orbitals, made orthogonal by Löwdin's method, and our own script averages over energy, so counts and shares are approximate.", "A shell's centre is the mean energy of the middle 80% of its filled states, over all its element's atoms, and its marks are the means around their 10% and 90% points. Its count includes its share of the bonds, so a formally empty shell has one too.", "Energies are from the valence-band top, and states are counted down to −12 eV, or −17 for Cs 5p, Rb 4p, La 5d and Br 4p. A shell may have gaps between its marks, so its centre is a mean and needn't be a level. Weight in a distant band can pull a mark far out, and the centre too.", "The shares of the highest filled and the lowest empty state are means over any states that are degenerate with them. Those within 0.3 eV can differ, since a flatter band nearby can outweigh that state.", "The rest of the states lies in shells that aren't named, such as most elements' outer s, or in no orbital, as between the atoms. Most metals' empty p shells aren't projected on, so their neighbours' counts and shares take in part of that weight.", "The empty d shell of Cs isn't projected on, so the other atoms' shares take in part of that weight.", "The d shell of La is wide enough to take in part of the neighbours' states, so its weight in the filled states can be too high.", "The f shell of La is empty in the free atom, so its count is mixed in from other states, and its weight in the filled states depends much on the projection.", "r²SCAN puts the empty f levels of La too low, so their share of the lowest empty states can be too high.", "These states are calculated without spin–orbit coupling, which would split Br 4p, Cs 5p and Rb 4p.", "The remaining notes are on the crystal's structure and ground state.", "The gap of a halide in r²SCAN+rVV10 is typically 25 to 35% too narrow, by our tests."], "structure": {"cell": {"a": 7.977, "b": 8.901, "c": 14.187, "beta": 122.86}, "sites": [["Cs", "4e", 0.2159, 0.0843, 0.7514], ["Rb", "2a", 0, 0, 0], ["La", "2d", 0.5, 0, 0.5], ["Br", "4e", 0.148, 0.1708, 0.4544], ["Br", "4e", 0.2816, 0.7137, 0.4456], ["Br", "4e", 0.3686, 0.0321, 0.2643]], "relaxed_in": "r²SCAN+rVV10", "starting_structure": "a calculated one from the Alexandria database"}, "values": {"filled_shells": {"Cs 5p": {"electrons_per_atom": 6.0, "centre_eV": -6.19, "lower_mark_eV": -6.2, "upper_mark_eV": -6.1}, "Rb 4p": {"electrons_per_atom": 6.0, "centre_eV": -8.69, "lower_mark_eV": -8.7, "upper_mark_eV": -8.6}, "La 5d": {"electrons_per_atom": 1.6, "centre_eV": null, "lower_mark_eV": null, "upper_mark_eV": -0.9}, "La 4f": {"electrons_per_atom": 0.2, "centre_eV": -0.37, "lower_mark_eV": -0.6, "upper_mark_eV": -0.2}, "Br 4p": {"electrons_per_atom": 5.6, "centre_eV": -0.62, "lower_mark_eV": -1.4, "upper_mark_eV": -0.1}}, "shares_within_0.3_eV_of_the_valence_band_top_percent": {"Br 4p": 97, "La 4f": 1, "the rest": 2}, "shares_within_0.3_eV_of_the_conduction_band_bottom_percent": {"La 4f": 97, "Br 4p": 1, "the rest": 1}, "shares_of_the_highest_filled_state_percent": {"Br 4p": 98, "the rest": 1}, "shares_of_the_lowest_empty_state_percent": {"La 4f": 99, "the rest": 1}}, "ground_state": {"method": "r²SCAN+rVV10", "program": "our DFT code", "energy_above_hull_meV_per_atom": 38, "magnetic_order": "none"}, "notes_on_the_results": {"notes": ["Part of La 5d lies far down, among the s bands, which pull its lower mark down to −12.6 eV, and can pull its centre too, which comes out at −2.27 eV, so neither is given as a value.", "The highest energy at which Cs 5p holds most of the states is −6.13 eV, and the next band begins 4.50 eV above that. The highest energy at which Rb 4p holds most of the states is −8.63 eV, and the next band begins 2.35 eV above that."]}, "run_times": {"this_property": ["Our DFT code, r²SCAN+rVV10 single point with density of states (20 atoms, 36 k-points, 245-point k-mesh for the density of states): 1.8 min on 16 vCPUs (Intel Xeon)."]}}